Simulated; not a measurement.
{"formula": "C7H5N", "space_group": "Pc", "property": "electric field gradients and quadrupole couplings", "method": {"name": "r²SCAN+rVV10", "program": "dft", "known_error": "In our tests on 74 crystals, 83 quadrupole couplings of various elements lay typically 10% from the measured ones, and within 25% four times in five, though small ones can be far off."}, "notes": ["The gradients are for atoms at rest. Vzz is the tensor's principal value of largest size. A coupling is the size of eQVzz/h, for the isotope's tabulated quadrupole moment Q (Stone, IAEA, INDC(NDS)-0833, 2021). A site's number counts its element's sites in the structure's order.", "Our tests had no ²H, and no ¹⁴N in a molecule. Where water or a CH₃, NH₃ or NH₄ group turns, a measured coupling is an average, and can be far smaller.", "The remaining notes are on the crystal's structure and ground state.", "In a crystal of molecules, the gap in r²SCAN+rVV10 was typically 35 to 45% narrower than by G₀W₀ in our tests."], "caution": "Some of these results are doubtful; see the notes after them.", "values": {"sites": {"C1": {"Vzz_1e21_V_per_m2": -2.88, "asymmetry": 0.02}, "C2": {"Vzz_1e21_V_per_m2": -2.36, "asymmetry": 0.08}, "C3": {"Vzz_1e21_V_per_m2": 2.04, "asymmetry": 0.94}, "C4": {"Vzz_1e21_V_per_m2": 2.74, "asymmetry": 0.47}, "C5": {"Vzz_1e21_V_per_m2": 3.7, "asymmetry": 0.18}, "C6": {"Vzz_1e21_V_per_m2": 3.16, "asymmetry": 0.05}, "C7": {"Vzz_1e21_V_per_m2": 3.04, "asymmetry": 0.64}, "H1": {"Vzz_1e21_V_per_m2": 2.78, "asymmetry": 0.07, "isotope": "2H", "quadrupole_coupling_size_MHz": 0.192, "highest_NQR_line_MHz": 0.147}, "H2": {"Vzz_1e21_V_per_m2": 2.71, "asymmetry": 0.04, "isotope": "2H", "quadrupole_coupling_size_MHz": 0.187, "highest_NQR_line_MHz": 0.143}, "H3": {"Vzz_1e21_V_per_m2": 2.84, "asymmetry": 0.06, "isotope": "2H", "quadrupole_coupling_size_MHz": 0.196, "highest_NQR_line_MHz": 0.15}, "H4": {"Vzz_1e21_V_per_m2": 2.73, "asymmetry": 0.08, "isotope": "2H", "quadrupole_coupling_size_MHz": 0.189, "highest_NQR_line_MHz": 0.146}, "H5": {"Vzz_1e21_V_per_m2": 2.79, "asymmetry": 0.02, "isotope": "2H", "quadrupole_coupling_size_MHz": 0.193, "highest_NQR_line_MHz": 0.145}, "N": {"Vzz_1e21_V_per_m2": -9.59, "asymmetry": 0.33, "Vzz_axis": "at 59° to its shortest bond (to C)", "isotope": "14N", "quadrupole_coupling_size_MHz": 4.74, "highest_NQR_line_MHz": 3.94}}}, "structure": {"cell": {"a": 3.703, "b": 5.894, "c": 12.044, "beta": 95.31}, "sites": [["C", "2a", 0, 0.0143, 0], ["C", "2a", 0.1527, 0.1219, 0.5629], ["C", "2a", 0.3242, 0.2762, 0.6411], ["C", "2a", 0.3761, 0.2164, 0.7543], ["C", "2a", 0.4441, 0.4905, 0.6105], ["C", "2a", 0.6047, 0.3682, 0.1927], ["C", "2a", 0.6434, 0.4435, 0.3024], ["H", "2a", 0.2864, 0.0513, 0.7813], ["H", "2a", 0.4119, 0.4552, 0.024], ["H", "2a", 0.7017, 0.202, 0.1711], ["H", "2a", 0.7696, 0.337, 0.3687], ["H", "2a", 0.8536, 0.1363, 0.9468], ["N", "2a", 0.5318, 0.3518, 0.8329]], "relaxed_in": "r²SCAN+rVV10", "starting_structure": "a measured one from the Crystallography Open Database"}, "ground_state": {"method": "r²SCAN+rVV10", "program": "dft", "energy_above_hull_meV_per_atom": 366, "magnetic_order": "none"}, "notes_on_the_results": {"notes": ["By Löwdin's projections, N's p orbital along the axis of Vzz holds 1.61 electrons, and the two across it 1.15 each on average. These counts move charge from anions to cations, so they compare only between sites with like neighbours, and to about 0.03 electron. In our tests such counts followed large changes of a gradient, but not always those of about 10%.", "Where the asymmetry is near 1, Vzz's sign and axis say little.", "The remaining notes are on the crystal's structure and ground state.", "Its volume ends 6% smaller than in the measured structure from which it began. The calculation leaves out thermal and zero-point expansion."]}, "run_times": {"this_property": ["r²SCAN+rVV10 single point with electric field gradients (26 atoms, 160 k-points): 12 s on 16 vCPUs (AMD EPYC).", "r²SCAN+rVV10 single point (26 atoms, 160 k-points): 15 s on 16 vCPUs (AMD EPYC).", "Together these used 7.2 vCPU-minutes."]}}